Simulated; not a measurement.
{"formula": "B2Cl4", "space_group": "Pbca", "property": "orbital make-up of the electronic states", "method": {"name": "r²SCAN+rVV10, with Löwdin's projections of the states", "program": "our DFT code", "known_error": "In our tests on 61 crystals, our DFT code and VASP agreed within 0.05 eV on a centre and 1 point on a share nine times in ten, but another choice of orbitals often changes a share by 10 to 60% of itself, and typically moves a centre by 0.1 eV, or by 0.3 for an early metal's d and 0.7 for a metal's p."}, "notes": ["Our DFT code projects the states on free atoms' orbitals, made orthogonal by Löwdin's method, and our own script averages over energy, so counts and shares are approximate.", "A shell's centre is the mean energy of the middle 80% of its filled states, over all its element's atoms, and its marks are the means around their 10% and 90% points. Its count includes its share of the bonds, so a formally empty shell has one too.", "Energies are from the valence-band top, and states are counted down to −17 eV. A shell may have gaps between its marks, so its centre is a mean and needn't be a level. Weight in a distant band can pull a mark far out, and the centre too.", "The shares of the highest filled and the lowest empty state are means over any states that are degenerate with them. Those within 0.3 eV can differ, since a flatter band nearby can outweigh that state.", "The rest of the states lies in shells that aren't named, such as most elements' outer s, or in no orbital, as between the atoms.", "The remaining notes are on the crystal's structure and ground state.", "In a crystal of molecules, the gap in r²SCAN+rVV10 was typically 35 to 45% narrower than by G₀W₀ in our tests."], "structure": {"cell": {"a": 6.164, "b": 7.501, "c": 11.866}, "sites": [["B", "8c", 0.1145, 0.0582, 0.0161], ["Cl", "8c", 0.2303, 0.0487, 0.1497], ["Cl", "8c", 0.2406, 0.1887, 0.9118]], "relaxed_in": "r²SCAN+rVV10", "starting_structure": "a measured one from the Crystallography Open Database"}, "values": {"filled_shells": {"B 2p": {"electrons_per_atom": 2.1, "centre_eV": null, "lower_mark_eV": null, "upper_mark_eV": -1.2}, "Cl 3p": {"electrons_per_atom": 5.2, "centre_eV": -2.3, "lower_mark_eV": -5.3, "upper_mark_eV": -0.6}}, "shares_within_0.3_eV_of_the_valence_band_top_percent": {"Cl 3p": 75, "B 2p": 17, "the rest": 8}, "shares_within_0.3_eV_of_the_conduction_band_bottom_percent": {"B 2p": 66, "Cl 3p": 28, "the rest": 6}, "shares_of_the_highest_filled_state_percent": {"Cl 3p": 66, "B 2p": 25, "the rest": 9}, "shares_of_the_lowest_empty_state_percent": {"B 2p": 69, "Cl 3p": 26, "the rest": 6}}, "ground_state": {"method": "r²SCAN+rVV10", "program": "our DFT code", "energy_above_hull_meV_per_atom": 107, "magnetic_order": "none"}, "notes_on_the_results": {"notes": ["Part of B 2p lies far down, among the s bands, which pull its lower mark down to −15.0 eV, and can pull its centre too, which comes out at −5.72 eV, so neither is given as a value."]}, "run_times": {"this_property": ["Our DFT code, r²SCAN+rVV10 single point with density of states (24 atoms, 48 k-points, 360-point k-mesh for the density of states): 23 s on 16 vCPUs (AMD EPYC)."]}}